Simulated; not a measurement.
{"formula": "BaY2GeN4", "space_group": "Cmcm", "property": "band gap", "method": {"name": "HSE06, without phonons or spin–orbit coupling, but for the values that name the coupling", "program": "dft", "known_error": "In our tests on 150 semiconductors to which it gave 1 to 4 eV, HSE06 missed the measured gap by 0.3 eV on average, and was up to about 1 eV too narrow in ionic ones."}, "notes": ["Coordinates of k are in the reciprocal axes of the conventional cell."], "values": {"band_gap_eV": 1.86, "gap_type": "indirect", "valence_top_at": "Γ", "conduction_bottom_at": "zone-boundary point k = (0, 1, 0)", "least_direct_gap_eV": 1.91, "least_direct_gap_at": "zone-boundary point k = (0, 1, 0)", "band_gap_with_spin_orbit_eV": 1.85}, "structure": {"cell": {"a": 3.433, "b": 12.198, "c": 11.83}, "sites": [["Ba", "4c", 0, 0.0904, 0.25], ["Y", "8f", 0, 0.3692, 0.0396], ["Ge", "4c", 0, 0.819, 0.25], ["N", "4a", 0, 0, 0], ["N", "4c", 0, 0.4054, 0.25], ["N", "8f", 0, 0.2576, 0.6176]], "relaxed_in": "r²SCAN", "starting_structure": "a calculated one from the Alexandria database"}, "ground_state": {"method": "r²SCAN", "program": "dft", "energy_above_hull_meV_per_atom": 64, "band_gap_eV": 1.22, "magnetic_order": "none"}, "notes_on_the_results": {"notes": ["The gap with spin–orbit coupling is HSE06's, less the 0.01 eV that the coupling takes from the gap in r²SCAN on this structure."]}, "run_times": {"this_property": ["HSE06 single point with band energies (16 atoms, 96 k-points, bands at 1 k-point): 31 s on 16 vCPUs (AMD EPYC).", "r²SCAN+SOC single point with band energies (16 atoms, 48 k-points, with a search for the band edges over many further k-points): 18 s on 16 vCPUs (AMD EPYC).", "Together these used 13 vCPU-minutes.", "Of these, the runs added for a study of the band edges with spin–orbit coupling (methods run: r²SCAN+SOC) used 4.8 vCPU-minutes.", "A calculation may also rest on runs that weren't added for it."]}}